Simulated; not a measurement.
{"formula": "MoS2", "space_group": "P6_3/mmc", "property": "self-trapping of a carrier as a small polaron", "of": {"carrier": "hole"}, "method": {"name": "r²SCAN+rVV10 supercell at one k-point, searched from several distortions in PBEsol, with the carrier's self-interaction avoided by taking its energy from an orbital of the distorted, neutral cell and its forces from a run with a twentieth of it", "program": "VASP 6.6.1, with our DFT code for the permittivities", "known_error": "In 34 cases in oxides and halides, of which only three were free holes, it agreed with measurement on whether a carrier traps itself."}, "notes": ["A starting distortion around a single atom was calculated for Mo and S."], "caution": "The crystal's structure or ground state is in some doubt; see the notes after the results.", "structure": {"cell": {"a": 3.173, "c": 12.435}, "sites": [["Mo", "2c", "1/3", "2/3", 0.25], ["S", "4f", "1/3", "2/3", 0.6249]], "relaxed_in": "r²SCAN+rVV10", "starting_structure": "a measured one from the Crystallography Open Database"}, "values": {"trapping_energy_eV": 0.0}, "ground_state": {"method": "r²SCAN+rVV10", "program": "our DFT code", "energy_above_hull_meV_per_atom": 0, "magnetic_order": "none"}, "notes_on_the_results": {"notes": ["The supercell has 54 atoms, and its images lie 9.5 Å apart. In that cell, at one mean-value k-point, away from Γ, VASP relaxed five starting distortions with PBEsol, in which none bound the hole, and then the likeliest of them with r²SCAN+rVV10. In r²SCAN+rVV10, at that k-point, the undistorted cell's highest filled orbital is 71% on Mo and 29% on S, counting only what lies within spheres about the atoms.", "No self-trapped hole was found. From the likeliest starting structure it spread too far to count as localised in both functionals, even when the forces that it exerts on the atoms were artificially increased. So the trapping energy is given as 0. A large polaron, wider than the cell, isn't ruled out.", "The remaining notes are on the crystal's structure and ground state.", "At its size, the gap in r²SCAN+rVV10 is typically 20 to 40% too narrow, by our tests, and can be under half the real one."]}, "run_times": {"this_property": ["Our DFT code, r²SCAN single point, 2 runs (6 atoms): 4 s (98 k-points) and 9 s (432 k-points) on 4 vCPUs (Intel Xeon).", "Our DFT code, r²SCAN single point with band energies, 3 runs (6 atoms, 98 k-points): from 7 s (bands at 8 k-points) to 11 s (bands at 79 k-points) on 4 vCPUs (Intel Xeon), summing to 26 s.", "Our DFT code, r²SCAN DFPT Γ-point phonons, permittivity and Born charges with their ground state (6 atoms, 243 k-points, 243-point k-mesh for the density and further k-points of its own for the field's response): 12 s on 16 vCPUs (Intel Xeon)."]}}